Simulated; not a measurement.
{"formula": "ZnPo", "space_group": "P6_3mc", "property": "band gap", "method": {"name": "HSE06, without phonons or spin–orbit coupling, but for the values that name the coupling", "program": "dft", "known_error": "We have no test against measurement on compounds of Po or At, and in our tests on 56 of Tl, Pb or Bi, HSE06 without spin–orbit coupling missed the measured gap by 0.5 eV on average, and was usually too wide."}, "notes": ["The change that spin–orbit coupling makes to the gap is from HSE06 made self-consistent with it.", "In our tests on 16 gaps under 4 eV, HSE06 with the coupling was 0.2 eV narrower than measured on average, and it can be 1 eV narrower in an ionic crystal.", "The remaining notes are on the crystal's structure and ground state.", "Nearly all the compounds of Po from which the hull is built are copies of like elements' compounds, so a missing competing phase is likelier than usual."], "caution": "Some of these results are doubtful; see the notes after them.", "values": {"band_gap_eV": 0.54, "gap_type": "direct", "valence_top_at": "Γ", "conduction_bottom_at": "Γ", "least_direct_gap_eV": 0.54, "band_gap_with_spin_orbit_eV": 0.0}, "structure": {"cell": {"a": 4.433, "c": 7.305}, "sites": [["Zn", "2b", "1/3", "2/3", 0], ["Po", "2b", "1/3", "2/3", 0.3734]], "relaxed_in": "r²SCAN+rVV10", "starting_structure": "a guess, made by putting other elements into another crystal's structure, with its cell estimated from like compounds, by learned potentials and a fit to DFT's volumes"}, "ground_state": {"method": "r²SCAN+rVV10", "program": "dft", "energy_above_hull_meV_per_atom": 7, "band_gap_eV": 0.19, "band_gap_with_spin_orbit_eV": 0.0, "magnetic_order": "none"}, "notes_on_the_results": {"notes": ["With the coupling, any gap is under 0.05 eV.", "The remaining notes are on the crystal's structure and ground state.", "The crystal lies 7 meV per atom above another structure of this formula, a measured one (COD 1523089) in space group F-43m."]}, "run_times": {"this_property": ["HSE06 single point (4 atoms, 144 k-points): 11 s on 16 vCPUs (Intel Xeon).", "HSE06 single point with band energies (4 atoms, 144 k-points, bands at 3 k-points): 27 s on 16 vCPUs (Intel Xeon).", "HSE06+SOC single point with band energies (4 atoms, 144 k-points, bands at 1 k-point): 3.6 min on 16 vCPUs (Intel Xeon).", "Together these used 68 vCPU-minutes."]}}